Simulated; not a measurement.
{"formula": "Ti4AuIn", "space_group": "Cmmm", "property": "Bader charges", "method": {"name": "r²SCAN, with Bader's analysis of the density", "program": "our DFT code", "known_error": "In our tests on over 100 crystals, our DFT code's and VASP's mean charges of an element differed by 0.01 e in the median, and by about 0.3 e at most, in perchlorates, where our DFT code's match a calculation with all the electrons."}, "notes": ["A Bader charge is not an oxidation state: in a salt it's usually smaller, and in an alloy it also counts how the atoms share the space.", "Our own script averages the atoms' charges, and gives any maximum of the density on a bond between two like atoms of a non-metal or metalloid to those atoms.", "Electrons between the atoms, as in an electride, count as an atom's unless the density has a maximum there.", "The values leave out spin–orbit coupling."], "caution": "Some of these results are doubtful; see the notes after them.", "structure": {"cell": {"a": 4.011, "b": 13.15, "c": 4.002}, "sites": [["Ti", "4i", 0, 0.3259, 0], ["Ti", "4j", 0, 0.1737, 0.5], ["Au", "2a", 0, 0, 0], ["In", "2c", 0.5, 0, 0.5]], "relaxed_in": "r²SCAN", "starting_structure": "a calculated one from the Alexandria database"}, "values": {"mean_charges_e": {"Ti": null, "Au": -1.61, "In": -0.3}, "mean_basin_volumes_Å3": {"Ti": 14.2, "Au": 25.7, "In": 21.0}, "electrons_outside_the_atoms_per_formula_unit": null}, "ground_state": {"method": "r²SCAN", "program": "our DFT code", "energy_above_hull_meV_per_atom": 56, "magnetic_order": "none"}, "notes_on_the_results": {"notes": ["The density has maxima away from the nuclei, whose 0.45 electrons per formula unit belong to no atom.", "Some are so faint that a small change of the density could remove them. Ti has +0.59 e with them and about +0.48 without, so its charge is not settled."]}, "run_times": {"this_property": ["Our DFT code, r²SCAN single point with Bader charges (6 atoms, 864 k-points): 34 s on 4 vCPUs (AMD EPYC)."]}}